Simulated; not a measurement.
{"formula": "Na3Mg(CO3)(PO4)", "space_group": "P2_1/m", "property": "dielectric response", "method": {"name": "r²SCAN perturbation theory, at 0 K", "program": "dft", "known_error": "In our tests against measurements, in r²SCAN, electronic permittivities of main-group and closed-shell compounds were typically 4% too high (65 crystals), and static ones under 20 were 4% off (85, mostly measured at room temperature)."}, "notes": ["The indices and the reflectance, at normal incidence, hold well below the gap and above the vibrations, and the polarisability is by Clausius and Mossotti's relation. A single permittivity is a mean over directions, and the single index and the reflectance follow from the mean electronic permittivity. The principal indices are listed lowest first, and the birefringence is their spread.", "Tensors have x along a and y in the plane of a and b, and a Born tensor is that of the atom at its site's listed position, with a row for each direction of the field. An element's sites are numbered in the structure's order.", "The listed frequencies are harmonic, at Γ and transverse, with each degenerate set given once. Stability away from Γ wasn't calculated.", "The remaining notes are on the crystal's structure and ground state.", "The gap in r²SCAN is typically 20 to 30% too narrow, by our tests."], "caution": "The crystal's structure or ground state is in some doubt; see the notes after the results.", "structure": {"cell": {"a": 5.126, "b": 6.606, "c": 8.805, "beta": 90.31}, "sites": [["Na", "2e", 0.2367, 0.25, 0.0815], ["Na", "4f", 0.2517, 0.505, 0.7349], ["Mg", "2e", 0.7834, 0.25, 0.6467], ["C", "2e", 0.7313, 0.25, 0.936], ["P", "2e", 0.2939, 0.25, 0.415], ["O", "2e", 0.1503, 0.25, 0.5674], ["O", "2e", 0.5268, 0.25, 0.8499], ["O", "2e", 0.5914, 0.25, 0.4467], ["O", "2e", 0.7104, 0.25, 0.0812], ["O", "2e", 0.9576, 0.25, 0.8728], ["O", "4f", 0.2231, 0.0623, 0.3189]], "relaxed_in": "r²SCAN", "starting_structure": "a calculated one from the Materials Project"}, "values": {"static_permittivity": 6.43, "electronic_permittivity": 2.34, "ionic_permittivity": 4.1, "refractive_index": 1.53, "principal_refractive_indices": [1.489, 1.542, 1.554], "birefringence": 0.065, "reflectance_below_the_gap": 0.044, "electronic_polarisability_Å3_per_formula_unit": 11.0, "static_permittivity_tensor": [[7.23, 0, -0.68], [0, 6.54, 0], [-0.68, 0, 5.53]], "electronic_permittivity_tensor": [[2.38, 0, 0], [0, 2.22, 0], [0, 0, 2.42]], "born_charges_e": [{"site": "Na1", "mean": 1.05, "tensor": [[1.08, 0, 0.01], [0, 0.99, 0], [-0.01, 0, 1.08]]}, {"site": "Na2", "mean": 1.11, "tensor": [[1.16, 0.02, -0.04], [0.01, 1.05, -0.02], [0.02, 0.03, 1.11]]}, {"site": "Mg", "mean": 2.1, "tensor": [[1.89, 0, 0.06], [0, 2.24, 0], [-0.12, 0, 2.17]]}, {"site": "C", "mean": 1.98, "tensor": [[2.64, 0, -0.03], [0, 0.25, 0], [-0.02, 0, 3.03]]}, {"site": "P", "mean": 3.16, "tensor": [[3.13, 0, -0.04], [0, 3.23, 0], [0.12, 0, 3.13]]}, {"site": "O1", "mean": -1.61, "tensor": [[-1.69, 0, 0.57], [0, -1.18, 0], [0.5, 0, -1.95]]}, {"site": "O2", "mean": -1.4, "tensor": [[-1.8, 0, -0.48], [0, -0.79, 0], [-0.52, 0, -1.61]]}, {"site": "O3", "mean": -1.57, "tensor": [[-2.17, 0, -0.32], [0, -1.22, 0], [-0.31, 0, -1.33]]}, {"site": "O4", "mean": -1.38, "tensor": [[-1.05, 0, 0.14], [0, -0.72, 0], [0.11, 0, -2.38]]}, {"site": "O5", "mean": -1.39, "tensor": [[-1.97, 0, 0.43], [0, -0.76, 0], [0.45, 0, -1.44]]}, {"site": "O6", "mean": -1.58, "tensor": [[-1.2, -0.18, -0.13], [-0.2, -2.07, -0.41], [-0.12, -0.41, -1.47]]}], "infrared_active_frequencies_cm-1": [104, 126, 133, 150, 165, 169, 173, 180, 196, 205, 214, 236, 237, 240, 258, 273, 289, 298, 337, 347, 378, 405, 478, 544, 575, 624, 690, 728, 858, 962, 1029, 1039, 1087, 1113, 1427, 1543], "permittivity_that_each_adds": [0.46, 0.01, 0.05, 0.2, 1.07, 0.0, 0.17, 0.01, 0.29, 0.1, 0.01, 0.01, 0.11, 0.02, 0.04, 0.04, 0.11, 0.18, 0.32, 0.17, 0.25, 0.01, 0.01, 0.03, 0.03, 0.04, 0.0, 0.0, 0.01, 0.0, 0.08, 0.08, 0.0, 0.09, 0.06, 0.05], "other_optical_frequencies_cm-1": [67, 99, 102, 119, 134, 137, 153, 153, 156, 163, 164, 185, 200, 208, 219, 225, 249, 265, 277, 279, 287, 334, 341, 373, 426, 487, 583, 587, 626, 693, 732, 864, 963, 1028, 1047, 1066, 1089, 1440, 1481], "highest_polar_longitudinal_frequency_cm-1": 1595}, "measured": ["Measured: refractive index 1.546 (bradleyite, single crystal, at 589 nm)."], "ground_state": {"method": "r²SCAN", "program": "dft", "energy_above_hull_meV_per_atom": 0, "magnetic_order": "none"}, "notes_on_the_results": {"notes": ["Of the 4.10 that the ions add to the mean permittivity, 1.07 comes from the vibration at 165 cm⁻¹ (kinetic energy 72% Na and 24% O) and 0.46 from that at 104 cm⁻¹ (85% Na and 11% O). The polar vibrations' mean frequency, weighted by what each adds and taken over inverse squares, is 182 cm⁻¹.", "The lowest optical vibration's kinetic energy is 68% Na and 27% O, and the highest one's 71% C and 28% O.", "The structure's symmetry forbids piezoelectricity.", "The remaining notes are on the crystal's structure and ground state.", "Learned potentials relaxed some other structures of this formula and put them higher, and DFT didn't calculate them, so one may still be lower."]}, "run_times": {"this_property": ["r²SCAN DFPT Γ-point phonons, permittivity and Born charges with their ground state (26 atoms, 36 k-points, further k-points of its own for the field's response): 62 s on 16 vCPUs (AMD EPYC)."]}}